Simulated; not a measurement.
{"formula": "LaCu2Ge2", "space_group": "I4/mmm", "property": "surface energy and work function", "of": {"face": "(1 0 1)", "termination": "half a plane of La, with Cu at 0.97 Å beneath it as cut"}, "method": {"name": "r²SCAN on a slab", "program": "dft", "known_error": "In our r²SCAN tests, work functions were 0.2 eV too low on average and up to 0.7 (37 faces of 16 crystals), and five elements' mean surface energies within 21% of measurement; compounds' are untested."}, "notes": ["The surface stress is rough: in our test on one face of a metal, it went from 0.8 to 1.9 N/m with the mesh and the thickness.", "The cut leaves half of one plane on each side, and a face that ends in a whole plane can have very different values.", "The cut breaks 17.2 La–Cu (3.30 Å), 17.2 La–Ge (3.25 Å), 8.6 Cu–Cu (2.99 Å) and 8.6 Cu–Ge (2.46 Å) bonds per nm², for the two new faces together.", "The slab is bare and stoichiometric. A learned potential (PET-OMat) chose its cut and starting positions, from which r²SCAN relaxed it. A reconstruction may have been missed, and no other thickness was tried."], "caution": "The crystal's structure or ground state is in some doubt; see the notes after the results.", "structure": {"cell": {"a": 4.224, "c": 10.136}, "sites": [["La", "2a", 0, 0, 0], ["Cu", "4d", 0, 0.5, 0.25], ["Ge", "4e", 0, 0, 0.3743]], "relaxed_in": "r²SCAN", "starting_structure": "a calculated one from the Materials Project", "slab": {"atoms": 40, "thickness_A": 15.6, "surface_cell": {"a": 4.22, "b": 10.98, "gamma": 90.0}}}, "values": {"surface_energy_J_per_m2": 1.33, "work_function_eV": 2.88, "tensile_surface_stress_averaged_over_directions_N_per_m": 1.0, "outer_atoms_move_out_from_slab_middle_A": {"La": -0.28}}, "ground_state": {"method": "r²SCAN", "program": "dft", "energy_above_hull_meV_per_atom": 0, "magnetic_order": "none"}, "notes_on_the_results": {"notes": ["Another cut of this face gives 1.42 J/m², as the mean of its two sides.", "The remaining notes are on the crystal's structure and ground state.", "Learned potentials relaxed some other structures of this formula and put them higher, and DFT didn't calculate them, so one may still be lower."]}, "run_times": {"this_property": ["The learned potential PET-OMat, first guess at the structure, which DFT may not use (5 atoms): 10 s on 4 vCPUs (AMD EPYC).", "The learned potential PET-OMat, screening and relaxations of candidate slabs, 3 runs (at most 112 atoms): from 36 s (1 face) to 2.6 min (13 faces) on 16 vCPUs (AMD EPYC), summing to 4.0 min.", "r²SCAN relaxation in a fixed cell, 5 runs (cell with vacuum): from 15 s (15 atoms, 81 k-points, 5 steps) to 1.9 min (30 atoms, 45 k-points, 5 steps) on 16 vCPUs (AMD EPYC), summing to 5.0 min.", "r²SCAN single point (30 atoms, 91 k-points, cell with vacuum): 4 s on one H100 GPU.", "r²SCAN single point, 4 runs: from 11 s (5 atoms, 13×13×13 k-mesh) to 3.5 min (5 atoms, 2,275 k-points) on 4 vCPUs (AMD EPYC), summing to 4.8 min.", "r²SCAN single point, 5 runs: from 20 s (10 atoms, 1,183 k-points) to 63 s (20 atoms, 169 k-points, cell with vacuum) on 16 vCPUs (AMD EPYC), summing to 3.3 min.", "Together these used 3.6 vCPU-hours and 4 s of an H100.", "These runs were for 5 cuts of its faces together."]}}